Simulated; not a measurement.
{"formula": "YFe2B2", "space_group": "I4/mmm", "property": "magnetic moments under pressure", "method": {"name": "r²SCAN, from cells of slightly less and more volume with the shape and atoms relaxed, at 0 K", "program": "dft", "known_error": "In our tests of r²SCAN on three strongly magnetic metals, the net moment's fall with pressure was within 12% of the measured one in two of them, but three times too small in YFe₂, and in 29 crystals whose d ln m/d ln V was 1 or more, another meta-GGA found no magnetic order in half, and typically differed by a factor of two in the rest."}, "notes": ["The remaining notes are on the crystal's structure and ground state.", "r²SCAN puts the magnetic metals Cr, Fe and Co too low in energy beside many of their compounds, so one that has been made can seem unstable, most of all where that element is among its competing phases.", "r²SCAN can give a metal moments that are too large, or that the real one lacks, and can choose the wrong order."], "caution": "The crystal's structure or ground state is in some doubt; see the notes after the results.", "values": {"log_moment_slope_with_log_volume": 0.11, "hydrostatic_bulk_modulus_GPa": 132}, "structure": {"cell": {"a": 3.461, "c": 9.954}, "sites": [["Y", "2a", 0, 0, 0], ["Fe", "4d", 0, 0.5, 0.25], ["B", "4e", 0, 0, 0.3667]], "relaxed_in": "r²SCAN", "starting_structure": "a calculated one from the Materials Project"}, "ground_state": {"method": "r²SCAN", "program": "dft", "energy_above_hull_meV_per_atom": 48, "magnetic_order": "ferromagnetic", "kind_of_order_is_decided_in_this_method": false}, "notes_on_the_results": {"notes": ["With 2% less and more volume (steps of 0.02 in ln V), and the shape and atoms relaxed, in the same magnetic order, the pressure changes by +2.73 and −2.54 GPa, which is a bulk modulus of 132 GPa. Each 1% of volume changes a by 0.21% and c by 0.59%.", "The integral of the spin density's size, which is 0.84 μB per atom, changes by −0.16% when squeezed and by +0.29% when stretched, so d ln m/d ln V is 0.11. The net moment changes by +0.032 and −0.020 μB per formula unit.", "The remaining notes are on the crystal's structure and ground state.", "Learned potentials relaxed some other structures of this formula and put them higher, and DFT didn't calculate them, so one may still be lower.", "The magnetic order is undecided, since the lowest states are too close to rank with confidence."]}, "run_times": {"this_property": ["r²SCAN relaxation in a fixed cell, 7 runs (5 atoms, 1,600 k-points, spin-polarised): from 6 s (1 step) to 11 s (3 steps) on 16 vCPUs (AMD EPYC), summing to 57 s."]}}